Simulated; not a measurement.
{"formula": "Sc6GaSn2", "space_group": "P-62m", "property": "relaxed structure and formation energy", "method": {"name": "r²SCAN", "program": "dft", "known_error": "On alloys and other crystals with few anions or none in our tests, it missed measured formation enthalpies by 0.05 eV per atom and volumes by 1.5% on average. Its competing phases and elements may have used any of our builds. Put on one zero, their energies agreed within 0.13 meV per atom in nine of ten, but about one magnetic run in fifty ended in another state."}, "notes": ["A learned potential took the relaxation's first steps, and DFT finished it. No distortion of lower symmetry was looked for, except any that an order of spins or orbitals brings, so the crystal may be unstable against one.", "The values with spin–orbit coupling rest on a further run, with no atom moved and the spins started along c. All the others leave it out.", "The hull is built from a list of measured and predicted phases of these elements, in the same method. Most of those were relaxed by a learned potential and then loosely by DFT, which in a few left the potential's cell as it was.", "In our tests the cohesive energies of 22 transition metals missed by 0.4 eV per atom on average, and a compound carries its elements' errors in proportion.", "The states at the Fermi level are averaged over about 0.1 eV.", "A label such as Sc1 counts that element's sites, in the structure's order.", "The formation energy is relative to hcp Sc (ferromagnetic in r²SCAN, unlike the real metal; the moments lower that metal by about 40 meV per Sc atom), α-Ga and grey Sn.", "Our list of phases has no other structure of this formula, so none was compared.", "r²SCAN puts grey tin, the reference for Sn, about 0.1 eV per atom too far below white tin, the metal (against the real difference in Mehl et al., arXiv:2010.07168). So a metal's formation energy can be about 0.1 eV too high for each Sn atom, as our fit to measured intermetallics also finds, with a wide scatter. That changes its energy above the hull only where elemental Sn is a competing phase.", "r²SCAN can give a metal moments that are too large, or that the real one lacks, and can choose the wrong order."], "values": {"formation_energy_eV_per_atom": -0.634, "energy_above_hull_meV_per_atom": 0, "cohesive_energy_eV_per_atom": 4.36, "band_gap_eV": 0.0, "states_at_fermi_level_per_eV_per_atom": 0.46, "unenhanced_sommerfeld_coefficient_mJ_per_K2_per_mol_of_atoms": 1.09, "density_g_per_cm3": 4.62, "volume_Å3_per_atom": 23.06, "magnetic_order": "ferromagnetic", "kind_of_order_is_decided_in_this_method": true, "net_moment_μB_per_formula_unit": 5.08, "formation_energy_with_spin_orbit_eV_per_atom": -0.635, "band_gap_with_spin_orbit_eV": 0.0, "states_at_fermi_level_with_spin_orbit_per_eV_per_atom": 0.46, "dimensions_of_bonding": 3, "is_polar": false, "nearest_neighbours_Å": {"Sc–Ga": 2.76, "Sc–Sn": 2.97}, "neighbours": {"Sc1": "4 Sn at 3.09 Å, 1 Ga at 3.11 Å and 6 Sc (2 at 3.38 and 4 at 3.39 Å)", "Sc2": "2 Ga at 2.76 Å, 2 Sn at 2.97 Å and 8 Sc (2 at 3.24, 2 at 3.38 and 4 at 3.39 Å)", "Ga": "9 Sc (6 at 2.76 and 3 at 3.11 Å) [tricapped trigonal prism]", "Sn": "9 Sc (3 at 2.97 and 6 at 3.09 Å)"}, "lowest_mixture_of_other_formulas": [{"formula": "Sc5Ga2Sn", "space_group": "I4/mcm", "share_of_atoms": 0.444, "formation_energy_eV_per_atom": -0.655, "structure_is_from": "Alexandria"}, {"formula": "Sc3Sn", "space_group": "P6_3/mmc", "share_of_atoms": 0.333, "formation_energy_eV_per_atom": -0.509, "structure_is_from": "the Materials Project"}, {"formula": "Sc5Sn3", "space_group": "P6_3/mcm", "share_of_atoms": 0.222, "formation_energy_eV_per_atom": -0.753, "structure_is_from": "the Materials Project"}], "energy_above_that_mixture_meV_per_atom": -5}, "structure": {"cell": {"a": 7.686, "c": 4.057}, "sites": [["Sc", "3f", 0.4045, 0, 0], ["Sc", "3g", 0.7564, 0, 0.5], ["Ga", "1a", 0, 0, 0], ["Sn", "2d", "1/3", "2/3", 0.5]], "relaxed_in": "r²SCAN", "before_relaxation": {"source": "a calculated one from the Alexandria database", "space_group": "P-62m", "cell": {"a": 7.746, "c": 4.004}, "sites": [["Sc", "3f", 0.4, 0, 0], ["Sc", "3g", 0.7529, 0, 0.5], ["Ga", "1a", 0, 0, 0], ["Sn", "2d", "1/3", "2/3", 0.5]]}}, "run_times": {"relaxation_and_ground_state": ["The learned potential PET-MAD, first guess at the structure, which DFT may not use (9 atoms): 13 s on 4 vCPUs (AMD EPYC).", "r²SCAN single point, 9 runs (9 atoms): from 13 s (250 k-points, light settings) to 52 s (588 k-points, spin-polarised) on 4 vCPUs (AMD EPYC), summing to 4.8 min.", "r²SCAN single point, 7 runs (18 atoms, spin-polarised): from 15 s (5×5×5 k-mesh, light settings) to 48 s (240 k-points) on 16 vCPUs (AMD EPYC), summing to 3.7 min.", "r²SCAN relaxation, 3 runs (spin-polarised): from 17 s (9 atoms, 225 k-points, 5 steps) to 43 s (18 atoms, 135 k-points, 4 steps) on 16 vCPUs (AMD EPYC), summing to 94 s.", "r²SCAN single point with band energies, 2 runs (9 atoms, 588 k-points, spin-polarised): 22 s (bands at 24 k-points) and 26 s (bands at 120 k-points) on 16 vCPUs (AMD EPYC).", "r²SCAN single point with density of states (9 atoms, 112 k-points, 896-point k-mesh for the density of states, spin-polarised): 17 s on 16 vCPUs (AMD EPYC).", "r²SCAN+SOC single point with density of states (9 atoms, 112 k-points, 896-point k-mesh for the density of states): 36 s on 16 vCPUs (AMD EPYC).", "Together these used 2.2 vCPU-hours."]}}